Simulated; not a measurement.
{"formula": "Sc2MgTi", "space_group": "P4/mmm", "property": "plasma frequency and Fermi velocity", "method": {"name": "r²SCAN", "program": "The DFT code and BoltzTraP2 26.3.1", "known_error": "In our tests on 28 metals, its plasma frequencies missed the measured ones by 13% in the median and were mostly too high, most of all in the magnets Fe and FeSn, at 1.7 and 2.6 times the measured."}, "notes": ["BoltzTraP2 interpolated the bands from 720 irreducible k-points. The sums over the Fermi surface are at 300 K, without spin–orbit coupling. The plasma frequency is Drude's, unscreened. All electrons are taken to have one mean free path λ, which isn't calculated. Correlations that make electrons heavier are left out.", "These are the figures of the magnetic order that is given, and can change much with that order."], "caution": "The crystal's structure or ground state is in some doubt; see the notes after the results.", "values": {"plasma_frequency_eV": 1.9, "rms_fermi_velocity_1e5_m_per_s": 3.14, "resistivity_times_mean_free_path_1e-16_ohm_m2": 45.6, "lowest_plasma_frequency_eV": 1.52, "highest_plasma_frequency_eV": 2.07, "resistivity_times_mean_free_path_along_best_axis_1e-16_ohm_m2": 40.5, "resistivity_times_mean_free_path_along_worst_axis_1e-16_ohm_m2": 60.9}, "structure": {"cell": {"a": 3.258, "c": 8.449}, "sites": [["Sc", "2g", 0, 0, 0.2688], ["Mg", "1c", 0.5, 0.5, 0], ["Ti", "1d", 0.5, 0.5, 0.5]], "relaxed_in": "r²SCAN", "starting_structure": "a calculated one from the Alexandria database"}, "ground_state": {"method": "r²SCAN", "program": "dft", "energy_above_hull_meV_per_atom": 15, "magnetic_order": "antiferromagnetic"}, "notes_on_the_results": {"notes": ["The plasma frequency is 2.07 eV in the ab plane and 1.52 along c, with a root mean square of 1.90. On their own k-mesh, these sums have 0.31 states per eV and atom at the Fermi level.", "The resistivity times λ is 40.5 × 10⁻¹⁶ Ω m² in the ab plane and 60.9 along c, with a harmonic mean of 45.6.", "The remaining notes are on the crystal's structure and ground state.", "Only some starts reach its moments, and DFT often gives such a metal moments that the real one lacks, so this one's may not be real."]}, "run_times": {"this_property": ["r²SCAN single point with band energies, 7 runs (8 atoms, 486 k-points, spin-polarised): from 10 s (bands at 50 k-points) to 36 s (bands at 720 k-points) on 16 vCPUs (AMD EPYC), summing to 2.4 min.", "BoltzTraP2, band interpolation and Boltzmann transport, 4 runs (8 atoms, 14 bands): from 5 s (50 irreducible k-points) to 10 s (720 irreducible k-points) on 4 vCPUs (AMD EPYC), summing to 26 s.", "Together these used 40 vCPU-minutes."]}}